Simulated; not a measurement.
{"formula": "C10H10Cl4N6Zn", "space_group": "Cmc2_1", "property": "spin–orbit splittings at the band edges", "method": {"name": "r²SCAN with spin–orbit coupling", "program": "dft", "known_error": "In our tests on 11 semiconductors with no atom heavier than tellurium, r²SCAN's split-off energies were typically 5% under the measured ones (in Carrier and Wei, arXiv:cond-mat/0403409), while its gaps are usually too narrow, and its spin splittings have had only one test against measurement (Sakano et al., arXiv:1205.3005)."}, "notes": ["The bands, and so the gap, were made self-consistent with spin–orbit coupling, with no atom moved.", "Coordinates of k are in the reciprocal axes of the conventional cell.", "The remaining notes are on the crystal's structure and ground state.", "In a crystal of molecules, the gap in r²SCAN+rVV10 was typically 35 to 45% narrower than by G₀W₀ in our tests."], "values": {"r²SCAN_gap_without_the_coupling_eV": 3.38, "r²SCAN_gap_with_the_coupling_eV": 3.37, "valence_top_at": "near k = (0.67, 0.33, 0)", "conduction_bottom_at": "Γ", "valence_spin_splitting_meV": 13, "valence_spin_splitting_coefficient_α_eV_Å": 0.07, "conduction_spin_splitting_meV": 0, "conduction_spin_splitting_coefficient_α_eV_Å": "under 0.05"}, "structure": {"cell": {"a": 13.953, "b": 11.367, "c": 9.959}, "sites": [["Zn", "4a", 0, 0.2319, 0.0016], ["C", "4a", 0, 0.2574, 0.4416], ["C", "4a", 0, 0.4733, 0.3342], ["C", "8b", 0.0833, 0.4119, 0.3623], ["C", "8b", 0.19, 0.4362, 0.7594], ["C", "8b", 0.2148, 0.0679, 0.2332], ["C", "8b", 0.2433, 0.0984, 0.8419], ["N", "8b", 0.0851, 0.3054, 0.4162], ["N", "8b", 0.1734, 0.4597, 0.3279], ["N", "8b", 0.1758, 0.0334, 0.7856], ["H", "4a", 0, 0.1701, 0.4856], ["H", "4a", 0, 0.4394, 0.7915], ["H", "8b", 0.1061, 0.0599, 0.7764], ["H", "8b", 0.1342, 0.3738, 0.7371], ["H", "8b", 0.1723, 0.1334, 0.1826], ["H", "8b", 0.2339, 0.1826, 0.8903], ["Cl", "4a", 0, 0.0447, 0.076], ["Cl", "4a", 0, 0.2158, 0.7687], ["Cl", "8b", 0.1372, 0.3235, 0.0533]], "relaxed_in": "r²SCAN+rVV10", "starting_structure": "a measured one from the Crystallography Open Database"}, "ground_state": {"method": "r²SCAN+rVV10", "program": "dft", "energy_above_hull_meV_per_atom": 205, "magnetic_order": "none"}, "notes_on_the_results": {"notes": ["Without the coupling, neither edge is a threefold level that lies clear of the other bands, so no split-off energy is given.", "Spins at the valence edge: the band's two branches lie 13 meV apart. The edge lies 0.119 Å⁻¹ from the zone-boundary point k = (0.5, 0.5, 0), where time reversal makes them meet, and 3.3 meV higher than the band there. Near that point they part by 2αk, with a linear coefficient α of 0.07 eV Å roughly along [0 1 0] and next to nothing across it. The spins keep mostly to one axis, along [1 0 0]. Their component along it makes up 99% of their squared length, with each direction of k weighted by its splitting squared. Rashba's pattern makes up 47% of the spins' squared length, with the same weights.", "Spins at the conduction edge: the band's two branches lie within 1 meV of each other. Near Γ they have no splitting that is linear in k, or one with a coefficient under 0.05 eV Å."]}, "run_times": {"this_property": ["r²SCAN single point, 2 runs (62 atoms): 15 s (16 k-points) and 40 s (60 k-points) on 16 vCPUs (Intel Xeon).", "r²SCAN single point with band energies, 2 runs (62 atoms, 16 k-points): 25 s (bands at 40 k-points) and 29 s (bands at 26 k-points) on 16 vCPUs.", "r²SCAN+SOC single point with band energies (62 atoms, 16 k-points, with a search for the band edges over many further k-points): 9.3 min on 16 vCPUs (Intel Xeon).", "Together these used 3.0 vCPU-hours."]}}